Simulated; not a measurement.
{"formula": "CaTi4(PO4)6", "space_group": "R-3", "property": "Seebeck coefficient against doping and temperature", "of": {"carriers": "holes"}, "method": {"name": "Boltzmann equation at a constant relaxation time, on r²SCAN's bands with spin–orbit coupling", "program": "The DFT code and BoltzTraP2 26.3.1", "known_error": "In our only tests with gaps over 1 eV in r²SCAN, on three oxides and TiCoSb, whose gaps reach 2.2 eV, it fell short of all 14 measured coefficients, typically by a third."}, "notes": ["BoltzTraP2 interpolated the bands from 18 k-points that symmetry leaves distinct, and misses further points near the edges by about 4 meV.", "Each mass is that of one parabolic band with as many holes and the same conductivity or Seebeck coefficient.", "The values without an axis are for grains of all orientations side by side.", "While one sign of carrier conducts, the coefficient depends on how the relaxation time changes with energy, and not on its length. The second set of values has scattering in proportion to the density of states, which in doped crystals missed measurements by more, nearly always falling short, and sometimes had the wrong sign.", "Doping only moves the Fermi level in the static crystal's bands, which is crude at 10²¹ per cm³. Phonon drag and polarons are left out, and whether the crystal can be so doped or so heated isn't calculated.", "The remaining notes are on the crystal's structure and ground state.", "In a wide-gap oxide of Ti, V, Nb, Ta, Mo or W, the gap in r²SCAN is typically 0 to 15% below the measured edge of absorption, by our tests."], "caution": "Some of these results are doubtful; see the notes after them.", "structure": {"cell": {"a": 8.402, "c": 22.045}, "sites": [["Ca", "3a", 0, 0, 0], ["Ti", "6c", 0, 0, 0.1479], ["Ti", "6c", 0, 0, 0.3583], ["P", "18f", 0.0055, 0.2873, 0.7477], ["O", "18f", 0.0015, 0.812, 0.1929], ["O", "18f", -0.0089, 0.8171, 0.9135], ["O", "18f", 0.0666, 0.2134, 0.6949], ["O", "18f", 0.0672, 0.2165, 0.4047]], "relaxed_in": "r²SCAN", "starting_structure": "a calculated one from the Materials Project"}, "values": {"net_doping_per_cm3": [1e+18, 1e+19, 1e+20, 1e+21], "seebeck_coefficient_microvolt_per_K": {"300 K": [796, 598, 399, 196], "600 K": [822, 623, 424, 222], "900 K": [844, 645, 447, 246]}, "seebeck_coefficient_with_scattering_by_density_of_states_microvolt_per_K": {"300 K": [807, 608, 410, 207], "600 K": [836, 638, 439, 238], "900 K": [861, 662, 464, 264]}, "seebeck_coefficient_by_axis_microvolt_per_K": {"a": {"300 K": [790, 591, 392, 190], "600 K": [827, 628, 430, 229], "900 K": [854, 656, 457, 258]}, "c": {"300 K": [804, 606, 407, 201], "600 K": [816, 617, 418, 214], "900 K": [830, 632, 433, 231]}}, "conductivity_over_relaxation_time_1e18_per_ohm_m_s": {"300 K": [0.0015, 0.015, 0.15, 1.4], "600 K": [0.00098, 0.0098, 0.097, 0.91], "900 K": [0.00073, 0.0073, 0.072, 0.69]}, "conductivity_over_relaxation_time_by_axis_1e18_per_ohm_m_s": {"a": {"300 K": [0.0012, 0.012, 0.12, 1.1], "600 K": [0.00079, 0.0079, 0.078, 0.74], "900 K": [0.00061, 0.0061, 0.061, 0.58]}, "c": {"300 K": [0.002, 0.02, 0.2, 2.0], "600 K": [0.0014, 0.014, 0.13, 1.3], "900 K": [0.00097, 0.0096, 0.096, 0.9]}}, "fermi_level_below_the_valence_band_top_eV": {"300 K": [-0.2, -0.14, -0.08, -0.02], "600 K": [-0.44, -0.32, -0.2, -0.07], "900 K": [-0.68, -0.5, -0.32, -0.14]}, "conductivity_mass_in_electron_masses": {"300 K": [19, 19, 19, 20], "600 K": [29, 29, 29, 31], "900 K": [39, 39, 39, 41]}, "seebeck_mass_in_electron_masses": {"300 K": [10, 10, 10, 9.2], "600 K": [6.3, 6.3, 6.3, 5.8], "900 K": [5.0, 5.0, 5.0, 4.7]}, "highest_power_factor_over_relaxation_time_1e10_W_per_m_K2_s": {"300 K": 5.3, "600 K": 4.5, "900 K": 4.2}, "doping_at_that_power_factor_per_cm3": {"300 K": 1e+21, "600 K": 1e+21, "900 K": 1e+21}, "seebeck_coefficient_at_that_power_factor_microvolt_per_K": {"300 K": 199, "600 K": 222, "900 K": 246}, "gap_of_these_bands_eV": 3.34}, "ground_state": {"method": "r²SCAN", "program": "dft", "energy_above_hull_meV_per_atom": 0, "magnetic_order": "none"}, "notes_on_the_results": {"notes": ["The holes are so heavy that they may hop rather than move in bands, which the calculation assumes.", "The bands have a gap of 3.34 eV, against a gap of 3.34 eV without spin–orbit coupling.", "Within 0.3 eV of their top, the valence bands have maxima at the zone-boundary point k = (0, 0.5, 1) (one valley), at Γ (one valley, 0.02 eV lower), at a point near k = (0.7, −0.42, 0.42) (2 valleys, 0.10 eV lower), at the zone-boundary point k = (0.5, 0, 0.5) (one valley, 0.28 eV lower) and further off at other points. Here k is in the reciprocal axes of the conventional cell. Valleys with a barrier of under 15 meV between them count as one.", "The highest power factor is sought among the dopings of 10¹⁷ to 10²¹ per cm³ that give the coefficient the carriers' own sign, and leave the Fermi level within 0.5 eV of the gap. At 600 and 900 K it is still rising at one of those limits."]}, "run_times": {"this_property": ["r²SCAN+SOC single point with band energies, 2 runs (35 atoms, 25 k-points): 23 s (bands at 18 k-points) and 37 s (bands at 36 k-points) on 16 vCPUs (AMD EPYC).", "BoltzTraP2, band interpolation and Boltzmann transport (35 atoms, 28 bands, 18 irreducible k-points): 6 s on 4 vCPUs (AMD EPYC).", "BoltzTraP2, band interpolation and search for valleys (35 atoms, 28 bands, 18 irreducible k-points): 3 s on 4 vCPUs (AMD EPYC).", "Together these used 17 vCPU-minutes."]}}